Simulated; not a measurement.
{"formula": "MgHf2Zr3", "space_group": "P4/mmm", "property": "optical response and colour of a metal", "method": {"name": "r²SCAN", "program": "dft", "known_error": "In our tests on 21 metals, its reflectance near 633 nm missed the measured one by 4 percentage points in the median, but by 19 to 28 in copper, TiN and AuAl₂, and in an earlier test by 38 in VN."}, "notes": ["The spectrum is that of independent particles, without local fields or spin–orbit coupling. The free electrons' damping isn't calculated, but taken as 0.1 eV. The transitions between bands are smeared by 0.1 eV, and their lifetimes, which would smooth peaks and dips, are left out.", "A reflectance is a flat surface's at normal incidence, and the colour is that of its mirror reflection in daylight. They and ε are means over polarisations. The film is free-standing and has that mean ε, and the sunlight is AM1.5G. The sphere is far smaller than the wavelength, and a value for a range is a mean over photon energy.", "The lowest plasmon is taken as the first energy at which ε₁ rises through zero with an ε₂ under 2, or under 5 if that zero is sharp. The strongest peak of energy loss can lie far higher. Over 8 eV ε₁ often grazes zero, so the plasmon can be many eV wide, and another zero could have counted. Its energy hasn't been tested against measurement."], "structure": {"cell": {"a": 3.153, "c": 13.884}, "sites": [["Mg", "1a", 0, 0, 0], ["Hf", "2g", 0, 0, 0.3337], ["Zr", "1d", 0.5, 0.5, 0.5], ["Zr", "2h", 0.5, 0.5, 0.1761]], "relaxed_in": "r²SCAN", "starting_structure": "a calculated one from the Alexandria database"}, "values": {"unscreened_plasma_energy_of_free_electrons_eV": 3.91, "least_unscreened_plasma_energy_over_polarisations_eV": 2.97, "polarisation_of_plasmon_and_onset": "across c", "lowest_plasmon_eV": 16.04, "interband_onset_eV": null, "reflectance_percent": {"450 nm": 56, "550 nm": 58, "633 nm": 59, "650 nm": 59}, "permittivity_at_633_nm": {"ε1": -4.5, "ε2": 22}, "interband_ε2": {"0.5 eV": 72, "0.75 eV": 55, "1 eV": 44, "1.25 eV": 33, "1.5 eV": 28, "2 eV": 21, "3 eV": 13, "5 eV": 7.6}, "plasmonic_quality_−ε1/ε2_at_633_nm": 0.21, "colour_CIELAB": {"L*": 81, "a*": 1, "b*": 3, "C*": 3}, "sunlight_absorbed_by_an_opaque_piece_percent": 38, "daylight_through_a_10_nm_film_percent": 23, "width_of_hyperbolic_range_eV": 0.0, "absorption_of_a_small_sphere_in_water_um2_per_um3": {"400 to 700 nm": 16, "700 to 1350 nm": 4.6}, "mean_interband_ε2_from_800_to_2500_nm": 45}, "ground_state": {"method": "r²SCAN", "program": "dft", "energy_above_hull_meV_per_atom": 51, "magnetic_order": "none"}, "notes_on_the_results": {"notes": ["The free electrons' plasma energy is 3.91 eV (4.3 across c and 3.0 along c). The plasmon is given for light polarised across c, where the crystal conducts best. With the transitions between bands, the lowest plasmon lies at 16.04 eV, where that polarisation's ε₁ rises through zero and ε₂, with the free electrons' part, is 0.49.", "For light polarised across c, the ε₂ of the transitions between bands is already over 1 at 0.3 eV, the lowest energy that is looked at, so no onset is given. A clear window, in which it stays under 1 just above the plasmon, is looked for only where the plasmon lies under 5 eV.", "The absorption of a small sphere of it in water has no strong, clear peak between 0.5 and 5 eV, but rises to 68 μm² per μm³ by 5 eV. The sphere's plasmon needs ε₁ near −3.5 and a small ε₂.", "From 0.34 eV to 0.79 eV, ε₁ is negative for one polarisation and positive for another. But to count as hyperbolic it has to be larger in size than ε₂ in both, and no such range is 0.05 eV wide. Within that stretch it comes nearest at 0.58 eV, where ε is −38 + 66i across c and 18 + 85i along c."]}, "run_times": {"this_property": ["r²SCAN single point with independent-particle optics (6 atoms, 400 k-points, 116 bands, k·p interpolation between the k-points): 92 s on 4 vCPUs (AMD EPYC)."]}}